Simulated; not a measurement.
{"formula": "CoAu2Zn8", "space_group": "Immm", "property": "magnetic ground state among collinear orders", "method": {"name": "r²SCAN", "program": "dft", "known_error": "On metals of V to Ni other than oxides and halides in our tests, it told rightly whether a magnet has a net moment or is an antiferromagnet in 82 of 96, made strong magnets' net moments 14% too large on average, and gave moments to 13 of 22 that have no magnetic order. Its competing phases and elements may have used any of our builds. Put on one zero, their energies agreed within 0.13 meV per atom in nine of ten, but about one magnetic run in fifty ended in another state."}, "notes": ["The moments are spins alone, and a site's is that within a sphere whose radius is about 0.4 of its atom's shortest bond.", "The values with spin–orbit coupling rest on a further run, with no atom moved and the spins started along c. All the others leave it out.", "r²SCAN puts the magnetic metals Cr, Fe and Co too low in energy beside many of their compounds, so one that has been made can seem unstable, most of all where that element is among its competing phases.", "Plain r²SCAN's moments in the antiferromagnetic metals that we tested were about right where the measured ones are large, but 1 to 2 μB too high where those are about 2 μB or less. Plain r²SCAN also gives moments, small or large, to many metals that have no magnetic order."], "caution": "Some of these results are doubtful; see the notes after them.", "values": {"magnetic_order": "antiferromagnetic", "kind_of_order_is_decided_in_this_method": true, "net_moment_μB_per_formula_unit": 0.0, "site_moments_μB": {"Co": [1.47, -1.47]}, "with_spin_orbit": {"sizes_of_spin_moments_μB": {"Co": 1.48}}, "without_it_on_the_same_k_points": {"sizes_of_spin_moments_μB": {"Co": 1.48}}, "list_of_orders": [{"order": "the ground state's order (spins opposed in all of the Co–Co pairs at 4.20 Å, half at 6.82 Å and all at 7.01 Å)", "energy_meV_per_magnetic_atom": -20}, {"order": "parallel spins", "energy_meV_per_magnetic_atom": 0}, {"order": "spins opposed in all of the Co–Co pairs at 4.20 Å, half at 6.82 Å and none at 7.01 Å", "energy_meV_per_magnetic_atom": 4.7}, {"order": "spins opposed in none of the Co–Co pairs at 4.20 Å, half at 6.82 Å and all at 7.01 Å", "energy_meV_per_magnetic_atom": 17.2}]}, "structure": {"cell": {"a": 4.223, "b": 7.022, "c": 10.84}, "sites": [["Co", "2a", 0, 0, 0], ["Au", "4i", 0, 0, 0.2893], ["Zn", "4h", 0, 0.1983, 0.5], ["Zn", "4j", 0.5, 0, 0.1376], ["Zn", "8l", 0, 0.2932, 0.1363]], "relaxed_in": "r²SCAN", "starting_structure": "a calculated one from the Alexandria database"}, "ground_state": {"method": "r²SCAN", "program": "dft", "energy_above_hull_meV_per_atom": 33}, "notes_on_the_results": {"notes": ["By their coarse meshes of k-points, the list's energies can be several meV off.", "Spins are opposed in all of the Co–Co pairs at 4.22 Å. The spins form alternating (110) layers, 3.6 Å apart.", "This is the lowest state found from six collinear starts. The list's distances and energies, per Co, are from rougher runs with fewer k-points, on the structure relaxed from parallel spins. With the two compared states relaxed and with the full k-points, this state lies 22 meV per Co below parallel spins. The list leaves out further states, from +24 up.", "In its magnetic order, a distortion strains the crystal by up to 2.3% and shifts atoms by up to 0.10 Å, which is averaged out in the structure that is given."]}}